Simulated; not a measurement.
{"formula": "LiBe2PH2", "space_group": "P2_1/m", "property": "relaxed structure and formation energy", "method": {"name": "r²SCAN", "program": "dft", "known_error": "On compounds other than oxides and halides in our tests, it missed measured formation enthalpies by 0.06 eV per atom and volumes by 1.6% on average. Its competing phases and elements may have used any of our builds. Put on one zero, their energies agreed within 0.13 meV per atom in nine of ten, but about one magnetic run in fifty ended in another state."}, "notes": ["A learned potential took the relaxation's first steps, and DFT finished it. No distortion of lower symmetry was looked for, except any that an order of spins or orbitals brings, so the crystal may be unstable against one.", "The hull is built from a list of measured and predicted phases of these elements, in the same method. Most of those were relaxed by a learned potential and then loosely by DFT, which in a few left the potential's cell as it was.", "The formation energy leaves out zero-point energy, which matters with so much hydrogen.", "A label such as H1 counts that element's sites, in the structure's order.", "The formation energy is relative to bcc Li, hcp Be, black P (measured enthalpies usually start from red P or else from white P, which lies higher) and H₂ molecules.", "Our list of phases has no other structure of this formula, so none was compared.", "The gap in r²SCAN is typically 20 to 30% too narrow, by our tests."], "values": {"formation_energy_eV_per_atom": -0.378, "energy_above_hull_meV_per_atom": 0, "cohesive_energy_eV_per_atom": 3.25, "band_gap_eV": 3.38, "gap_is_direct": false, "least_direct_gap_eV": 3.72, "density_g_per_cm3": 1.37, "volume_Å3_per_atom": 11.75, "magnetic_order": "none", "dimensions_of_bonding": 3, "is_polar": false, "nearest_neighbours_Å": {"Be–H": 1.48, "Li–H": 2.15, "Be–P": 2.17}, "neighbours": {"Li": "2 H at 2.15 and 2.19 Å (79° apart) and 3 P (1 at 2.54 and 2 at 2.61 Å) [distorted LiH₂P₃ trigonal bipyramid]", "Be": "2 H at 1.48 and 1.49 Å (110° apart), 2 Be at 2.13 and 2.14 Å and 2 P at 2.17 Å [BeH₂P₂ tetrahedron, angles 103 to 116°]", "P": "4 Be at 2.17 Å and 3 Li (1 at 2.54 and 2 at 2.61 Å)", "H1": "2 Be at 1.49 Å (91° apart) and 1 Li at 2.19 Å", "H2": "2 Be at 1.48 Å (92° apart) and 1 Li at 2.15 Å"}, "shortest_distances_of_other_pairs_Å": {"Li–Be": 2.77, "Li–Li": 3.14}, "lowest_mixture_of_other_formulas": [{"formula": "BeH2", "space_group": "Ibam", "share_of_atoms": 0.5, "formation_energy_eV_per_atom": -0.09, "structure_is_from": "the Materials Project"}, {"formula": "LiBeP", "space_group": "P4/nmm", "share_of_atoms": 0.5, "formation_energy_eV_per_atom": -0.666, "structure_is_from": "the Materials Project"}], "energy_above_that_mixture_meV_per_atom": 0}, "structure": {"cell": {"a": 5.862, "b": 4.269, "c": 6.315, "beta": 116.87}, "sites": [["Li", "2e", 0.009, 0.25, 0.3212], ["Be", "4f", 0.3628, 0.0003, 0.0968], ["P", "2e", 0.2776, 0.25, 0.7698], ["H", "2e", 0.3438, 0.25, 0.2537], ["H", "2e", 0.8271, 0.25, 0.9403]], "relaxed_in": "r²SCAN", "before_relaxation": {"source": "a calculated one from the Alexandria database", "space_group": "P2_1/m", "cell": {"a": 5.855, "b": 4.257, "c": 6.272, "beta": 116.55}, "sites": [["Li", "2e", 0.0079, 0.25, 0.3174], ["Be", "4f", 0.3635, 0.0002, 0.0981], ["P", "2e", 0.2768, 0.25, 0.7681], ["H", "2e", 0.3454, 0.25, 0.2581], ["H", "2e", 0.8278, 0.25, 0.9355]]}}, "notes_on_the_results": {"notes": ["Through its 3 P and 2 H, Li shares edges with 2 Li and 2 Be, and corners with 2 Li (Li–P–Li 109°) and 12 Be. Through its 2 P and 2 H, Be shares edges with 1 Li and 3 Be, and corners with 6 Li and 2 Be (Be–P–Be 96°).", "No moments survive from a start with parallel spins.", "The band gap is indirect, from the zone-boundary point k = (0.5, 0, −0.5) to a point near k = (0, 0.21, 0.5). The least direct gap lies at the zone-boundary point k = (0.5, 0, −0.5). Here k is in the reciprocal axes of the conventional cell."]}, "run_times": {"relaxation_and_ground_state": ["The learned potential PET-MAD, first guess at the structure, which DFT may not use (12 atoms): 16 s on 4 vCPUs (AMD EPYC).", "r²SCAN single point (12 atoms, 72 k-points, spin-polarised): 4 s on 4 vCPUs (AMD EPYC).", "r²SCAN relaxation (12 atoms, 72 k-points, 9 steps): 20 s on 4 vCPUs (Intel Xeon).", "r²SCAN relaxation (12 atoms, 288 k-points, 2 steps): 6 s on 16 vCPUs (AMD EPYC).", "r²SCAN single point with band energies (12 atoms, 72 k-points, bands at 137 k-points): 4 s on 16 vCPUs (AMD EPYC).", "r²SCAN single point with band energies (12 atoms, 72 k-points, bands at 14 k-points): 11 s on 4 vCPUs (Intel Xeon).", "Together these used 6.1 vCPU-minutes."]}}